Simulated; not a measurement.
{"formula": "Tl3NpO6", "space_group": "Fm-3m", "property": "refractive index and optical absorption", "method": {"name": "r²SCAN by independent particles, moved to HSE06's gap, without excitons, local fields, phonons or spin–orbit coupling", "program": "dft", "known_error": "In our tests on 54 crystals with direct gaps over 1.2 eV, it missed the refractive index measured below the gap by 3% on average, while Abbe numbers were about a quarter too high, and absorption near the edge was often only half the measured."}, "notes": ["The onsets share the error of HSE06's gap. In our three tests on gaps that end in an empty f level, HSE06 without spin–orbit coupling lay 0 to 1.1 eV above the measured optical gap.", "The remaining notes are on the crystal's structure and ground state.", "The ground state's two gaps alone don't show whether spin–orbit coupling has inverted the bands.", "Where empty 5f levels set the gap, that in r²SCAN can be far narrower than a hybrid functional's, and we haven't tested it against measurement.", "With spin–orbit coupling a gap in r²SCAN is usually too narrow, unless the bands are inverted, so it needn't be nearer the real one than the gap without."], "caution": "Some of these results are doubtful; see the notes after them.", "values": {"refractive_index_at_long_wavelengths": 2.6, "electronic_permittivity": 6.74, "refractive_index_at_589_nm": 2.9, "abbe_number": null, "onset_of_direct_absorption_at_1_per_μm_eV": 1.78, "onset_above_band_gap_eV": 0.25, "onset_of_direct_absorption_at_10_per_μm_eV": 2.92, "direct_absorption_at_589_nm_per_μm": 3.7, "efficiency_of_an_ideal_solar_cell_0.5_μm_thick_by_direct_absorption_percent": 22.6}, "structure": {"cell": {"a": 8.581}, "sites": [["Tl", "4a", 0, 0, 0], ["Tl", "8c", 0.25, 0.25, 0.25], ["Np", "4b", 0.5, 0.5, 0.5], ["O", "24e", 0.2653, 0, 0]], "relaxed_in": "r²SCAN", "starting_structure": "a calculated one from the Alexandria database"}, "ground_state": {"method": "r²SCAN", "program": "dft", "energy_above_hull_meV_per_atom": 102, "magnetic_order": "none"}, "notes_on_the_results": {"notes": ["Every transition is moved up by 1.29 eV, which makes the least direct gap 1.66 eV, as in HSE06. The band gap in HSE06 is 1.53 eV, and without phonons nothing is absorbed between the two.", "The transition across r²SCAN's least direct gap, at X, is forbidden or nearly so: its Kane energy 2|p|²/m is under 0.01 eV. The first transition at that point whose mean Kane energy is 1 eV or more lies 1.71 eV higher.", "Up to 9 eV, the mean ε₂, smoothed by 0.1 eV, has 7 peaks, of which the lowest in energy and the most prominent are 1.5 at 2.4 eV, 7.2 at 3.1 eV, 6.5 at 4.1 eV and 10 at 6.0 eV.", "Light of 589 nm lies above the direct gap, so the index there is the real part of a complex one, which we haven't tested and which can change fast with the wavelength. The index doesn't rise from 656 nm to 486, where it is 2.88 and 2.84, so it has no Abbe number.", "Sunlight (AM1.5G) offers 27.9 mA/cm² above the band gap of 1.53 eV, of which a film 500 nm thick on a mirror, with no reflection at its front, absorbs 20.0 by direct transitions. With only the radiative loss of a perfect absorber with that gap, a film's efficiency would be 22.6%. That is as uncertain as the absorption near the edge.", "The shift exceeds the gap that it corrects, so the strength of the absorption near the edge is uncertain. With an empty 5f shell, the real absorption can begin far under HSE06's gap. UO₃'s begins about 1 eV under it (Wei et al., Chem. Sci. 16, 6744, 2025), and uranyl salts absorb from 2.5 eV (Skrodzki et al., Sci. Rep. 8, 11629, 2018), though our HSE06 gives UO₂F₂ a gap of 5.0 eV. If p, d or f levels of Tl and Np form a band edge, spin–orbit coupling mixes them, which can brighten a weak or forbidden transition, though not one that parity forbids. r²SCAN misplaces the f levels of Np, so the transitions from or to them are unreliable.", "Spin–orbit coupling, which is left out, narrows the least direct gap by 0.27 eV, and may move the onsets by as much. The absorption at 589 nm could then be much stronger."]}, "run_times": {"this_property": ["HSE06 single point with band energies (10 atoms, 5×5×5 k-mesh, bands at 3 k-points): 66 s on 16 vCPUs (Intel Xeon).", "r²SCAN single point with independent-particle optics, 2 runs (10 atoms, 6×6×6 k-mesh): 11 s (1 k-point for the optics, 25 empty bands) and 87 s (46 empty bands, k·p interpolation between the k-points) on 4 vCPUs (Intel Xeon).", "Together these used 24 vCPU-minutes."]}}